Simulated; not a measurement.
{"formula": "Sr3BiN", "space_group": "Pm-3m", "property": "Seebeck coefficient against doping and temperature", "of": {"carriers": "holes"}, "method": {"name": "Boltzmann equation at a constant relaxation time, on r²SCAN's bands with spin–orbit coupling and without rVV10", "program": "The DFT code and BoltzTraP2 26.3.1", "known_error": "In our tests on 18 doped crystals with gaps under 1 eV in r²SCAN, it missed 76 measured coefficients by 24 μV/K in the median, and nine in ten by under 100."}, "notes": ["BoltzTraP2 interpolated the bands from 58 k-points that symmetry leaves distinct, and misses further points near the edges by about 1 meV.", "The undoped values hang on the gap, and the coefficient above all on the assumption that electrons and holes have the same relaxation time. At 300 K they hold only for a perfect crystal, since a real one's defects can outnumber so few carriers.", "Each mass is that of one parabolic band with as many holes and the same conductivity or Seebeck coefficient. Those are of the holes alone, and count the undoped crystal's own among them.", "While one sign of carrier conducts, the coefficient depends on how the relaxation time changes with energy, and not on its length. The second set of values has scattering in proportion to the density of states, which in doped crystals missed measurements by more, nearly always falling short, and sometimes had the wrong sign.", "Doping only moves the Fermi level in the static crystal's bands, which is crude at 10²¹ per cm³. Phonon drag and polarons are left out, and whether the crystal can be so doped or so heated isn't calculated.", "The remaining notes are on the crystal's structure and ground state.", "The ground state's two gaps alone don't show whether spin–orbit coupling has inverted the bands.", "Without spin–orbit coupling, the gap in r²SCAN+rVV10 of a compound of Pb, Bi or Po can be far wider than the real one, as it is in PbTe and Bi₂Te₃.", "With spin–orbit coupling a gap in r²SCAN+rVV10 is usually too narrow, unless the bands are inverted, so it needn't be nearer the real one than the gap without."], "caution": "Some of these results are doubtful; see the notes after them.", "values": {"net_doping_per_cm3": [1e+18, 1e+19, 1e+20, 1e+21], "seebeck_coefficient_microvolt_per_K": {"300 K": [327, 150, 49, null], "600 K": [282, 240, 100, null], "900 K": [43, 228, 152, 87]}, "seebeck_coefficient_with_scattering_by_density_of_states_microvolt_per_K": {"300 K": [263, 92, 6, null], "600 K": [278, 166, 26, null], "900 K": [116, 179, 57, -18]}, "conductivity_over_relaxation_time_1e18_per_ohm_m_s": {"300 K": [0.14, 1.3, 8.0, null], "600 K": [0.15, 1.0, 7.3, null], "900 K": [0.6, 1.0, 6.4, 33]}, "undoped_seebeck_coefficient_microvolt_per_K": {"300 K": 126, "600 K": 41, "900 K": 0}, "undoped_seebeck_coefficient_with_scattering_by_density_of_states_microvolt_per_K": {"300 K": 354, "600 K": 170, "900 K": 92}, "undoped_conductivity_over_relaxation_time_1e18_per_ohm_m_s": {"300 K": 0.0012, "600 K": 0.1, "900 K": 0.59}, "undoped_carriers_of_each_sign_per_cm3": {"300 K": 4900000000000000.0, "600 K": 5.5e+17, "900 K": 3.8e+18}, "fermi_level_below_the_valence_band_top_eV": {"300 K": [-0.03, 0.05, 0.2, null], "600 K": [-0.12, 0.0, 0.18, null], "900 K": [-0.15, -0.07, 0.14, 0.48]}, "conductivity_mass_in_electron_masses": {"300 K": [0.2, 0.22, 0.35, null], "600 K": [0.26, 0.28, 0.38, null], "900 K": [0.34, 0.35, 0.44, 0.85]}, "seebeck_mass_in_electron_masses": {"300 K": [0.27, 0.28, 0.36, null], "600 K": [0.31, 0.32, 0.39, null], "900 K": [0.37, 0.38, 0.45, 1.0]}, "highest_power_factor_over_relaxation_time_1e10_W_per_m_K2_s": {"300 K": 3.2, "600 K": 12, "900 K": 25}, "doping_at_that_power_factor_per_cm3": {"300 K": 9e+20, "600 K": 9e+20, "900 K": 1e+21}, "seebeck_coefficient_at_that_power_factor_microvolt_per_K": {"300 K": 32, "600 K": 60, "900 K": 87}, "with_a_coefficient_of_at_least_100_microvolt_per_K": {"highest_power_factor_over_relaxation_time_1e10_W_per_m_K2_s": {"300 K": 2.9, "600 K": 7.6, "900 K": 19}, "doping_at_that_power_factor_per_cm3": {"300 K": 1e+19, "600 K": 5e+19, "900 K": 4e+20}, "seebeck_coefficient_at_that_power_factor_microvolt_per_K": {"300 K": 138, "600 K": 135, "900 K": 101}}, "gap_of_these_bands_eV": 0.36}, "structure": {"cell": {"a": 5.199}, "sites": [["Sr", "3c", 0, 0.5, 0.5], ["Bi", "1a", 0, 0, 0], ["N", "1b", 0.5, 0.5, 0.5]], "relaxed_in": "r²SCAN+rVV10", "starting_structure": "a calculated one from the Materials Project"}, "ground_state": {"method": "r²SCAN+rVV10", "program": "dft", "energy_above_hull_meV_per_atom": 0, "magnetic_order": "none"}, "notes_on_the_results": {"notes": ["The undoped crystal's own electrons and holes change the coefficient by 10 μV/K or more up to 10¹⁸ per cm³ at 600 K and up to 10¹⁹ at 900 K, and the second set's often at heavier doping and lower temperature too. Those values hang on the gap, and on giving electrons and holes the same relaxation time. r²SCAN usually makes a gap too narrow. HSE06 gives these bands a gap of 0.58 eV.", "The bands have a gap of 0.36 eV, against a gap of 0.57 eV without spin–orbit coupling.", "Within 0.3 eV of their top, the valence bands have maxima at Γ (one valley, shared by 2 bands).", "A null Seebeck coefficient at one doping is where the Fermi level would lie over 0.5 eV beyond the gap, which wasn't calculated.", "The highest power factor is sought among the dopings of 10¹⁷ to 10²¹ per cm³ that give the coefficient the carriers' own sign, and leave the Fermi level within 0.5 eV of the gap. At 300, 600 and 900 K it is still rising at one of those limits. At 300, 600 and 900 K its coefficient is under 100 μV/K in size, so the carriers' own conduction of heat would leave a poor thermoelectric.", "The remaining notes are on the crystal's structure and ground state.", "Learned potentials relaxed some other structures of this formula and put them higher, and DFT didn't calculate them, so one may still be lower."]}, "run_times": {"this_property": ["r²SCAN single point, 2 runs (5 atoms): 5 s (54 k-points) and 6 s (256 k-points) on 4 vCPUs (AMD EPYC).", "r²SCAN single point with band energies, 2 runs (5 atoms, 256 k-points): 5 s (bands at 2 k-points) and 10 s (bands at 44 k-points) on 4 vCPUs (AMD EPYC).", "r²SCAN+SOC single point with band energies, 4 runs (5 atoms, 128 k-points): from 12 s (bands at 11 k-points) to 17 s (bands at 35 k-points) on 4 vCPUs (AMD EPYC), summing to 56 s.", "BoltzTraP2, band interpolation and Boltzmann transport (5 atoms, 11 bands, 58 irreducible k-points): 6 s on 4 vCPUs (AMD EPYC).", "BoltzTraP2, band interpolation and search for valleys (5 atoms, 11 bands, 58 irreducible k-points): 6 s on 4 vCPUs (AMD EPYC).", "Together these used 6.3 vCPU-minutes."]}}